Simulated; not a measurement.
{"formula": "La2As4O9", "space_group": "P-1", "property": "relaxed structure and formation energy", "method": {"name": "r²SCAN", "program": "dft", "known_error": "On oxides and halides in our tests, it missed measured formation enthalpies by 0.07 eV per atom and volumes by 1% on average. Its competing phases and elements may have used any of our builds. Put on one zero, their energies agreed within 0.13 meV per atom in nine of ten, but about one magnetic run in fifty ended in another state."}, "notes": ["A learned potential took the relaxation's first steps, and DFT finished it. No distortion of lower symmetry was looked for, except any that an order of spins or orbitals brings, so the crystal may be unstable against one.", "The hull is built from a list of measured and predicted phases of these elements, in the same method. Most of those were relaxed by a learned potential and then loosely by DFT, which in a few left the potential's cell as it was.", "A label such as La1 counts that element's sites, in the structure's order.", "The formation energy is relative to double hcp La, black As (not its usual form) and O₂ molecules.", "The gap in r²SCAN is typically 20 to 30% too narrow, by our tests."], "caution": "Some of these results are doubtful; see the notes after them.", "values": {"formation_energy_eV_per_atom": -2.223, "energy_above_hull_meV_per_atom": 4, "cohesive_energy_eV_per_atom": 5.22, "band_gap_eV": 3.87, "gap_is_direct": false, "least_direct_gap_eV": 3.92, "density_g_per_cm3": 4.83, "volume_Å3_per_atom": 16.54, "magnetic_order": "none", "dimensions_of_bonding": 3, "is_polar": false, "nearest_neighbours_Å": {"As–O": 1.72, "La–O": 2.4}, "neighbours": {"La1": "8 O at 2.40 to 2.73 Å", "La2": "9 O at 2.43 to 2.85 Å", "As1, As2, As3 and As4": "3 O at 1.72 to 1.89 Å [AsO₃ trigonal pyramid]", "O1, O3, O6 and O8": "1 As at 1.72 to 1.74 Å and 2 La at 2.40 to 2.63 Å", "O2": "2 As at 1.80 Å (136° apart)", "O4": "2 As at 1.88 and 1.89 Å (119° apart) and 2 La at 2.66 and 2.85 Å", "O5": "2 As at 1.84 Å (137° apart) and 1 La at 2.53 Å", "O7 and O9": "1 As at 1.78 to 1.79 Å and 3 La at 2.43 to 2.73 Å"}, "shortest_distances_of_other_pairs_Å": {"La–La": 3.76}, "lowest_mixture_of_other_formulas": [{"formula": "LaAsO4", "space_group": "P2_1/c", "share_of_atoms": 0.8, "formation_energy_eV_per_atom": -2.608, "structure_is_from": "the Materials Project"}, {"formula": "As2O3", "space_group": "P2_1/c", "share_of_atoms": 0.111, "formation_energy_eV_per_atom": -1.265, "structure_is_from": "the Materials Project"}, {"formula": "As", "share_of_atoms": 0.089}], "energy_above_that_mixture_meV_per_atom": 4}, "structure": {"cell": {"a": 7.022, "b": 7.819, "c": 9.796, "alpha": 96.16, "beta": 104.29, "gamma": 104.54}, "sites": [["La", "2i", 0.2165, 0.0326, 0.4014], ["La", "2i", 0.2465, 0.557, 0.3801], ["As", "2i", 0.1723, 0.2794, 0.0606], ["As", "2i", 0.2548, 0.4228, 0.7125], ["As", "2i", 0.3083, 0.8464, 0.7041], ["As", "2i", 0.3177, 0.7373, 0.0811], ["O", "2i", 0.0104, 0.279, 0.6725], ["O", "2i", 0.1028, 0.8073, -0.0117], ["O", "2i", 0.1273, 0.9484, 0.6279], ["O", "2i", 0.1456, 0.6038, 0.6434], ["O", "2i", 0.1816, 0.5162, 0.1109], ["O", "2i", 0.2227, 0.253, 0.2385], ["O", "2i", 0.3424, 0.369, 0.5624], ["O", "2i", 0.3569, 0.8329, 0.2565], ["O", "2i", 0.4087, 0.8344, 0.5539]], "relaxed_in": "r²SCAN", "before_relaxation": {"source": "a guess, made by putting other elements into another crystal's structure, and relaxing or resizing it with learned potentials", "space_group": "P-1", "cell": {"a": 7.028, "b": 7.818, "c": 9.835, "alpha": 96.31, "beta": 103.63, "gamma": 104.45}, "sites": [["La", "2i", 0.2183, 0.033, 0.4033], ["La", "2i", 0.2482, 0.5571, 0.3833], ["As", "2i", 0.175, 0.2811, 0.0657], ["As", "2i", 0.2486, 0.4203, 0.709], ["As", "2i", 0.3051, 0.8473, 0.7029], ["As", "2i", 0.3059, 0.7337, 0.0829], ["O", "2i", 0.0051, 0.2771, 0.6626], ["O", "2i", 0.0961, 0.8161, 0.0023], ["O", "2i", 0.1289, 0.9533, 0.6277], ["O", "2i", 0.1446, 0.6038, 0.642], ["O", "2i", 0.1698, 0.5145, 0.1166], ["O", "2i", 0.2111, 0.2518, 0.2413], ["O", "2i", 0.3446, 0.3699, 0.5622], ["O", "2i", 0.3575, 0.831, 0.2581], ["O", "2i", 0.4099, 0.8361, 0.5548]]}}, "notes_on_the_results": {"notes": ["Through its 8 O, La1 shares a face with 1 La, edges with 4 La and 1 As, and corners with 6 As. Through its 9 O, La2 shares a face with 1 La, edges with 4 La and 5 As, and corners with 2 As. Through their 3 O, As1 and As4 each share an edge with 1 La, and corners with 1 La and 2 As (As–O–As 136 to 137°). Through their 3 O, As2 and As3 each share edges with 2 La, and corners with 3 La and 1 As (As–O–As 119°).", "Learned potentials relaxed some other structures of this formula and put them higher, and DFT didn't calculate them, so one may still be lower.", "No moments survive from a start with parallel spins.", "The band gap is indirect, from a point near k = (0.26, 0.07, 0.14) to Γ. The least direct gap lies at a point near k = (0.11, −0.05, 0.12). Here k is in the reciprocal axes of the conventional cell."]}, "run_times": {"relaxation_and_ground_state": ["The learned potential PET-MAD, first guess at the structure, which DFT may not use (30 atoms): 28 s on 4 vCPUs (AMD EPYC).", "r²SCAN single point, 2 runs (30 atoms): 13 s (24 k-points, spin-polarised) and 22 s (96 k-points) on 16 vCPUs (AMD EPYC).", "r²SCAN relaxation (30 atoms, 24 k-points, 8 steps): 25 s on 16 vCPUs (AMD EPYC).", "r²SCAN single point with band energies, 4 runs (30 atoms, 24 k-points): from 12 s (bands at 15 k-points) to 25 s (bands at 93 k-points) on 16 vCPUs (AMD EPYC), summing to 69 s.", "Together these used 36 vCPU-minutes."]}}